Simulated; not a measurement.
{"formula": "Na2CaNiF6", "space_group": "P2_1/c", "property": "refractive index and optical absorption", "method": {"name": "r²SCAN+U by independent particles, moved to HSE06's gap, without excitons, local fields, phonons or spin–orbit coupling", "program": "dft", "known_error": "We have no test on magnets, and in our tests on 54 other crystals with direct gaps over 1.2 eV, it missed the refractive index measured below the gap by 3% on average."}, "notes": ["In a magnet one shift for all transitions is crude, and those within an ion's own shell, which colour many such crystals, are missing.", "The onsets share the error of HSE06's gap. In our tests on 44 magnetic insulators of 3d metals, HSE06 missed the measured gap, mostly an edge of absorption, by 0.7 eV on average, and was usually too wide.", "Coordinates of k are in the reciprocal axes of the conventional cell.", "The remaining notes are on the crystal's structure and ground state.", "In our tests on five chlorides and bromides, the gap in r²SCAN with a U was up to 1.5 eV too narrow. We have tested no fluoride, whose gap may be several eV too narrow.", "r²SCAN+U can choose the wrong magnetic order, or give one to a crystal that really has none."], "caution": "Some of these results are doubtful; see the notes after them.", "structure": {"cell": {"a": 5.512, "b": 5.77, "c": 9.649, "beta": 124.21}, "sites": [["Na", "4e", 0.2673, 0.061, 0.7482], ["Ca", "2a", 0, 0, 0], ["Ni", "2d", 0.5, 0, 0.5], ["F", "4e", 0.1401, 0.0592, 0.2656], ["F", "4e", 0.2664, 0.6819, 0.0618], ["F", "4e", 0.3963, 0.2082, 0.0713]], "relaxed_in": "r²SCAN+U (U = 2.4 eV on Ni)", "starting_structure": "a calculated one from the Alexandria database"}, "values": {"refractive_index_at_long_wavelengths": 1.43, "electronic_permittivity": 2.04, "refractive_index_at_589_nm": 1.44, "birefringence_at_long_wavelengths": 0.003, "birefringence_at_589_nm": 0.003, "abbe_number": 86, "onset_of_direct_absorption_at_1_per_μm_eV": 8.13, "onset_above_band_gap_eV": 1.54, "onset_of_direct_absorption_at_10_per_μm_eV": 8.35, "direct_absorption_at_589_nm_per_μm": 0, "efficiency_of_an_ideal_solar_cell_0.5_μm_thick_by_direct_absorption_percent": 0.0}, "ground_state": {"method": "r²SCAN+U", "program": "dft", "energy_above_hull_meV_per_atom": 42, "magnetic_order": "ferromagnetic", "kind_of_order_is_decided_in_this_method": false}, "notes_on_the_results": {"notes": ["Every transition is moved up by 1.09 eV, which makes the least direct gap 6.59 eV, as in HSE06. That is also its band gap.", "The transition across r²SCAN+U's least direct gap, at the zone-boundary point k = (0.5, 0.5, −0.5), is forbidden or nearly so: its Kane energy 2|p|²/m is under 0.01 eV. The first transition at that point whose mean Kane energy is 1 eV or more lies 3.05 eV higher.", "Direct absorption that is under 1 per μm, but can still matter in a thick piece, begins at the least direct gap of 6.59 eV.", "Some polarisation reaches 1 per μm at 6.70 eV, but from 6.71 to 8.11 eV none does, and only at 8.20 eV do they all. The first polarisation lies at 46° from c and the last at 24° from a, 77° apart. In between, the strongest absorption falls back to 0.00 per μm, at 7.01 eV.", "Up to 14 eV, the mean ε₂, smoothed by 0.1 eV, has peaks of 1.5 at 9.9 eV, 1.9 at 11.8 eV and 1.6 at 13.2 eV.", "A weaker band lies below the main absorption, and the onset at 1 per μm may be either's.", "The remaining notes are on the crystal's structure and ground state.", "The magnetic order is undecided, since the lowest states are too close to rank with confidence."]}, "run_times": {"this_property": ["HSE06 single point with band energies (20 atoms, 24 k-points, bands at 6 k-points, spin-polarised): 1.7 min on 16 vCPUs (Intel Xeon).", "r²SCAN+U single point with independent-particle optics (20 atoms, 150 k-points, 75-point k-mesh for the optics, 167 bands, k·p interpolation between the k-points, spin-polarised): 76 s on 16 vCPUs (Intel Xeon).", "r²SCAN+U single point with independent-particle optics (20 atoms, 150 k-points, 1 k-point for the optics, 57 empty bands, spin-polarised): 93 s on 16 vCPUs (Intel Xeon).", "Together these used 72 vCPU-minutes."]}}